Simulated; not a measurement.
{"property": "local vibrational modes of a defect", "host": "bulk hexagonal BN", "formula": "BN", "defect": "C on a site of B paired with a vacancy of N", "symbol": "C_B–v_N", "charge": "+1", "space_group_of_the_host": "P6_3/mmc", "series": ["Local modes of C on a site of B paired with another defect, in bulk hexagonal BN", "Local modes of C_B–v_N in bulk hexagonal BN, by charge", "Local modes of C_B–v_N(+1) across hosts"], "method": "Every value is calculated by DFT, and not measured, in the plane-wave PAW program VASP 6.6.1, and is in the meta-GGA r²SCAN unless it's under another method's name. The cell has 96 sites, on the measured lattice (Wyckoff, Crystal Structures, volume 1, 1963), with one mean-value k-point, a cutoff of 500 eV and the PAW files B_GW, C_GW_new and N_GW_new. Its charge has a uniform background, and its forces no correction for that. Each run began with a rough one in PBEsol, from neutral atoms, whose mismatch in charge can set off a BRMIX warning there. The form and spin that it starts from were the lowest at this charge in HSE06, in a search of many sites, shapes and spins in our DFT code, on an earlier build, in which this charge is stable for some Fermi levels. That leaves out states whose carrier spreads into the host's bands. Such a search misses a lower form in about 4% of cases. r²SCAN relaxed that start, and moved the light atom (C#1) by ±0.02 Å along three axes. The other force constants began as the perfect supercell's in r²SCAN, with guessed springs for new bonds. Those that a local mode needs were then calculated, by further moves along it, until at least 95% of it lay along calculated moves. That analysis is by our own code. To compare methods, the screened hybrid HSE06 and the GGAs PBEsol and RPBE were each set to relax the defect in that cell, and to move one light atom there along its stiffest axis. All keep that one lattice. Each method's own would change its values. There is no dispersion term, spin–orbit coupling, temperature or zero-point expansion of the lattice.", "lab_check": "For modes of heavier atoms, r²SCAN passed a check against 45 measured lines in semiconductors, with none in an oxide. It found no mode for one. Its harmonic values of the rest were 2.0% off on average and 9% at worst, and its changes between defects in one host were 8% off, with the right sign in 269 of the 270 that were over 3%. HSE06 was about 2% off, and PBEsol and RPBE 3 to 4% too low. Over both H and heavier atoms, 45 isotope shifts were 4.6% off. Most of the measured lines were read in abstracts, reviews and tables, and no mode in a gap of the host's bands was among them.", "known_error": "In 95 defects in oxides, nitrides and other crystals with wide gaps, a cell of about twice this size changed local modes by 0.5% on average and 2.6% at most, but for one that relaxed otherwise. A 2×2×2 k-mesh changed those of about 120 defects by 0.2% on average and 3% at most. Harder PAW files at 950 eV changed 115 defects' modes by 0.5% on average and 7% at most. Moving every atom changed three defects' by at most 0.2%. A mode near a band's edge can count as local in one cell and not in another, and one can be missed if it's weakly localised, above all in a gap, or if it lies mostly on a displaced neighbour. Under 1,000 cm⁻¹ HSE06's values, which come from its forces, are now and then rough. ", "definitions": "A local mode here lies outside the perfect crystal's phonon bands (over 1% above their top, or in a gap and 2.5% clear of them), and has at least 30% of its kinetic energy on the light atoms and their neighbours. The defect's other atoms may have modes of their own, which are given apart, and only where they were calculated and lie over 2% above the bands. The point group is that of the atoms within about 3 Å of the defect, to 0.05 Å. Modes that it makes degenerate are given as one, at their mean, since the cell's shape and its k-points can split them, and can lower the point group too. Wavenumbers are harmonic unless they're called anharmonic, and are for each element's commonest isotope. Whether a mode shows in infrared absorption or Raman scattering isn't calculated. A light atom's force constants and own wavenumbers are with every other atom held, along its three principal axes, and aren't lines of a spectrum. Its quartiles are those of the wavenumbers among which its kinetic energy along that axis is shared once all atoms move. Inside the host's bands these are rough, since they rest mostly on the perfect crystal's force constants, and are no sharp lines. A small v is a vacancy.", "structure_in_r²SCAN": {"shape": "One C lies on a 3-fold site of B, with 2 N at 1.33 Å. A 3-fold site of N is empty, 1.58 Å from the C.", "point_group": "Cs", "atoms_Å": {"C#1": "0.000 0.000 0.000", "N#2": "-1.128 -0.707 0.083", "N#3": "0.066 1.330 0.083"}, "largest_force_left_eV/Å": 0.005}, "electrons_in_r²SCAN": {"net_spin_μB": 1, "moments_in_the_atoms'_spheres_μB": {"C#1": 0.42}, "least_gap_within_one_spin_at_the_k_point_eV": 1.98, "energies_of_other_net_spins_above_it_unrelaxed_eV": {"3 μB": 3.24}}, "top_of_the_host's_phonon_bands_in_r²SCAN": "1541 cm⁻¹, from the force constants of a perfect cell of 168 sites. Those lack the long-range field of the longest longitudinal optical waves, which may lie higher, or in a gap. Without that field a gap among the optical bands can also close, and a mode in it then isn't listed.", "local_modes": "In r²SCAN none was found about C#1, whose motion is shared among the host's own modes, or only weakly localised.", "light_atoms_in_r²SCAN": [{"atom": "C#1", "neighbours_Å": {"N#2": 1.334, "N#3": 1.334}, "angle_between_them_°": 124, "principal_axes": [{"axis": "-0.51 -0.86 0.00", "force_constant_eV/Å²": 62.9, "own_wavenumber_cm⁻¹": 1194, "quartiles_cm⁻¹": [580, 1390, 1510]}, {"axis": "-0.86 0.51 0.05", "force_constant_eV/Å²": 32.4, "own_wavenumber_cm⁻¹": 857, "quartiles_cm⁻¹": [470, 690, 1150]}, {"axis": "0.04 -0.02 1.00", "force_constant_eV/Å²": 4.74, "own_wavenumber_cm⁻¹": 328, "quartiles_cm⁻¹": [70, 210, 420]}]}], "own_wavenumber_of_C#1_along_its_stiffest_axis": {"by_method_cm⁻¹": {"r²SCAN": 1194, "HSE06": 1237, "PBEsol": 1178, "RPBE": 1179}, "methods'_range_as_%_of_their_mean": 4.9}, "bonds_by_method_Å": {"mean from C#1 to N#2 and N#3": {"r²SCAN": 1.334, "HSE06": 1.325, "PBEsol": 1.339, "RPBE": 1.34}}, "host_crystal": {"primitive_cell_Å": ["2.5040 0.0000 0.0000", "-1.2520 2.1685 0.0000", "0.0000 0.0000 6.6610"], "supercell_matrices": {"96 sites": [[3, 0, 1], [-3, 0, 1], [-2, -4, -1]]}}, "run_times": ["r²SCAN relaxation, force constants and local modes, in VASP, in the small cell (95 atoms): 1,620 s on 16 vCPUs (AMD EPYC).", "HSE06 relaxation and displacements, in VASP, in the small cell (95 atoms): 2,356 s on 32 vCPUs (Intel Xeon).", "PBEsol relaxation and displacements, in VASP, in the small cell (95 atoms): 413 s on 16 vCPUs (AMD EPYC).", "RPBE relaxation and displacements, in VASP, in the small cell (95 atoms): 410 s on 16 vCPUs (AMD EPYC).", "r²SCAN single point at another spin, in VASP, in the small cell (95 atoms): 199 s on 16 vCPUs (Intel Xeon)."]}